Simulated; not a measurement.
{"formula": "Na5AgGe2S7", "space_group": "C2/c", "property": "lattice thermal conductivity", "of": {"temperature_K": 300}, "method": {"name": "the phonons' Boltzmann equation with three-phonon, four-phonon and isotope scattering, and wave-like tunnelling between branches, on forces from r²SCAN", "program": "The DFT code, phono3py 4.13 and FourPhonon 1.3, with our own scripts for the force constants", "known_error": "In our tests near 300 K, some in PBEsol, crystals that were too anharmonic for this method or had imaginary modes came out at 0.3 to 4 times the measured value."}, "notes": ["Wavevectors q are in the reciprocal axes of the conventional cell.", "The remaining notes are on the crystal's structure and ground state.", "r²SCAN puts Cu's and Ag's filled d levels too high, so such a compound's gap is typically 0.6 to 1.1 eV too narrow, and can close."], "caution": "Some of these results are doubtful; see the notes after them.", "values": {"conductivity_W_per_m_K": null}, "structure": {"cell": {"a": 9.154, "b": 10.255, "c": 14.779, "beta": 103.89}, "sites": [["Na", "4a", 0, 0, 0], ["Na", "8f", 0.119, 0.3549, 0.0816], ["Na", "8f", 0.2435, 0.2236, 0.3599], ["Ag", "4e", 0, 0.9166, 0.25], ["Ge", "8f", 0.1592, 0.4223, 0.8603], ["S", "4e", 0, 0.4576, 0.25], ["S", "8f", 0.0625, 0.2368, 0.8928], ["S", "8f", 0.1307, 0.1128, 0.1837], ["S", "8f", 0.1953, 0.4338, 0.4746]], "relaxed_in": "r²SCAN", "starting_structure": "a measured one from the Crystallography Open Database"}, "ground_state": {"method": "r²SCAN", "program": "dft", "energy_above_hull_meV_per_atom": 0, "magnetic_order": "none"}, "notes_on_the_results": {"notes": ["The conductivity isn't settled, since at 300 K the calculated widths of its phonons are on average 8.6% of their frequencies, and we trust this perturbation theory only up to 8%. The fitted force constants give no imaginary phonon.", "The solution itself came to 0.51 W/(m K), as a mean over directions. That and the figures below may be far off, and count as no values. In our tests, crystals that were too anharmonic mostly came out at 0.4 to 0.9 times their measured conductivities, but CuI at 4 times. The force constants were fitted to the forces in 70 randomly displaced supercells, with Born charges found by perturbation theory with r²SCAN.", "By direction, the solution came to 0.52 W/(m K) along a, 0.49 along b and 0.50 along c, and its principal values are 0.49, 0.49 and 0.54. The lowest lies 26° from c.", "The heat capacity is 1.70 MJ/(m³ K). In displacements as large as classical thermal motion's, the cubic forces are 22% of the harmonic ones. The strongest bonds set that figure, which says little of a loosely held atom. Over all the modes, most of which carry little heat, the phonons' widths are on average 8.6% of their frequencies. Four-phonon collisions make 26% of the scattering of those that carry the heat.", "Half of the heat is carried by phonons below 38 cm⁻¹, and nine tenths below 195, in a spectrum that reaches 434 and whose widest gap runs from 254 to 325. Half is carried by free paths of over 3.3 nm, in modes that hold 0.81% of the heat capacity. Half is carried by phonons that are faster than 1.5 km/s, and half by those that live longer than 1.9 ps. These medians follow whichever modes still carry the heat, so more scattering can raise them.", "By frequency, in steps of 50 cm⁻¹ from zero, the shares of the heat are 64, 14, 8, 4, 2, 0, 0 and 3%, with 4% above 400. By branch, counted from the lowest at each wavevector, the first 6 carry 16, 18, 11, 6, 6 and 5%, and the other 84 together 39%.", "These are the 8 modes with the largest shares of the heat on this mesh of 210 wavevectors, each with its number of equivalent wavevectors, its frequency, speed and lifetime, and their joint share: branch 2 at q = (1/7, 0, 0), ×2, 13 cm⁻¹, 2.4 km/s, 30 ps, 7.2%; branch 1 at q = (1/7, 0, 0), ×2, 11 cm⁻¹, 2.1 km/s, 16 ps, 3.0%; branch 3 at q = (1/7, 0, 0), ×2, 18 cm⁻¹, 2.9 km/s, 8.4 ps, 2.8%; branch 1 at q = (0, 1/5, 0), ×2, 13 cm⁻¹, 1.8 km/s, 13 ps, 2.4%; branch 2 at q = (0, 0, 1/3), ×2, 17 cm⁻¹, 2.1 km/s, 7.4 ps, 2.3%; branch 6 at q = (0, 1/5, 1/3), ×4, 41 cm⁻¹, 3.1 km/s, 2.2 ps, 2.2%; branch 1 at q = (1/7, 1/5, 0), ×4, 17 cm⁻¹, 1.8 km/s, 6.9 ps, 2.0%; branch 1 at q = (1/7, 0, −1/3), ×2, 17 cm⁻¹, 2.2 km/s, 6.5 ps, 1.9%. The modes nearest Γ also stand for the longer waves that the mesh misses, so their shares, and those of the lowest frequencies, depend on the mesh. The four-phonon rates are sampled at random, so the lifetime and share of a mode that is scattered mostly that way can be far off.", "It would be 16% higher without four-phonon scattering, the same with one isotope of each element, and the same by relaxation times, which treat every collision as resisting the flow. Tunnelling between modes gives 62% of it, or 0.31 W/(m K), which is left out of the shares of the heat above. Our own correction for the longest sound waves, which phono3py's mesh samples poorly, gives 5% of the conductivity. In grains of 100 nm, whose walls scatter every phonon, it is 0.49 W/(m K), or 96% as much. That includes 0.31 W/(m K) of tunnelling, which was calculated again with the walls' scattering added to the modes' widths. Of the heat in those grains, tunnelling aside, half is carried below 41 cm⁻¹ and nine tenths below 218, and the lowest three branches carry 39%. With tunnelling, the conductivity within such a grain is 0.49 W/(m K) along a, 0.48 along b and 0.49 along c. Tunnelling isn't calculated again for the mean values without four-phonon scattering and with one isotope of each element, but is held at 0.31 W/(m K).", "By the fitted force constants, the lowest optical mode at Γ is 26 cm⁻¹, moving the atoms mostly along a, with 96% of its kinetic energy on Ag; and the lowest mode of the waves that double the cell, at q = (0, 0, 1/2), is 22 cm⁻¹, moving the atoms mostly along a, with 61% of its kinetic energy on Ag, 18% on S and 13% on Ge. Under 40 cm⁻¹ the fit can be off by tens of cm⁻¹, and can hide a weak instability. A mode can be low because its atoms are heavy, so these shares needn't show which atom is held most loosely.", "At 300 K its phonons are strongly damped. Heat then also shifts their frequencies, which is left out, and can change the value by a third or more.", "A separate calculation of its harmonic spectrum, by frozen waves, found no imaginary mode at its own wavevectors."]}, "run_times": {"this_property": ["Drawing of randomly displaced supercells: 3 s on 4 vCPUs (AMD EPYC).", "r²SCAN single point, 74 runs: from 11 s (90 atoms, 4 k-points) to 2.2 min (150 atoms, 8 k-points) on 16 vCPUs, summing to 54 min.", "r²SCAN DFPT permittivity and Born charges with their ground state (30 atoms, 24 k-points, further k-points of its own for the field's response): 6.4 min on 4 vCPUs (Intel Xeon Platinum 8259CL).", "phono3py and FourPhonon, phonon Boltzmann transport with three-phonon scattering and randomly sampled four-phonon processes, after a fit of force constants to given forces (30 atoms, 210 three-phonon q-points): 12 min on 16 vCPUs (Intel Xeon).", "Together these used 18 vCPU-hours."]}}